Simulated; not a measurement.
{"formula": "Cu3MoS4", "space_group": "P-43m", "property": "Bader charges", "method": {"name": "r²SCAN, with Bader's analysis of the density", "program": "our DFT code", "known_error": "In our tests on over 100 crystals, our DFT code's and VASP's mean charges of an element differed by 0.01 e in the median, and by about 0.3 e at most, in perchlorates, where our DFT code's match a calculation with all the electrons."}, "notes": ["A Bader charge is not an oxidation state: in a salt it's usually smaller, and in an alloy it also counts how the atoms share the space.", "Our own script averages the atoms' charges, and gives any maximum of the density on a bond between two like atoms of a non-metal or metalloid to those atoms.", "Electrons between the atoms, as in an electride, count as an atom's unless the density has a maximum there.", "The remaining notes are on the crystal's structure and ground state.", "r²SCAN can give a metal moments that are too large, or that the real one lacks, and can choose the wrong order."], "caution": "The crystal's structure or ground state is in some doubt; see the notes after the results.", "structure": {"cell": {"a": 5.452}, "sites": [["Cu", "3c", 0, 0.5, 0.5], ["Mo", "1b", 0.5, 0.5, 0.5], ["S", "4e", 0.2584, 0.2584, 0.2584]], "relaxed_in": "r²SCAN", "starting_structure": "a calculated one, made by putting other elements into a structure from the Materials Project or the Crystallography Open Database and relaxing it with the learned potential PET-OMat"}, "values": {"mean_charges_e": {"Cu": 0.53, "Mo": 1.29, "S": -0.72}, "mean_basin_volumes_Å3": {"Cu": 13.7, "Mo": 13.6, "S": 26.8}}, "ground_state": {"method": "r²SCAN", "program": "our DFT code", "energy_above_hull_meV_per_atom": 83, "magnetic_order": "ferromagnetic"}, "notes_on_the_results": {"notes": ["The remaining notes are on the crystal's structure and ground state.", "The Mo ions lie on a symmetry axis and, by a rough count from the net moment, may have their d level partly filled. Uniform strains that split it led to no clearly lower state, but no run started from a Jahn–Teller distortion that alternates from ion to ion. So r²SCAN could have missed a gap that needs such a distortion, or an order of the orbitals or charges."]}, "run_times": {"this_property": ["Our DFT code, r²SCAN single point with Bader charges (8 atoms, 1,024 k-points, spin-polarised): 72 s on 4 vCPUs (AMD EPYC)."]}}